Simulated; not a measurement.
{"formula": "C16H12N2NiO8S4", "space_group": "P-1", "property": "band gap", "method": {"name": "HSE06, without phonons or spin–orbit coupling, but for the values that name the coupling", "program": "dft", "known_error": ""}, "notes": ["If this gap lies between the filled and the empty d levels of Ni, HSE06 may overstate it, since in pyrite it sets such levels over 1 eV farther apart than GW does (Zhang and Jiang, 2021, Front. Chem. 9, 747972).", "HSE06's band edges were sought on its k-mesh, at points where the ground state's bands lie at or near their edges, and where its own levels pointed to a narrower gap. So a place that symmetry doesn't fix is usually taken from those bands, and is only rough.", "Coordinates of k are in the reciprocal axes of the conventional cell."], "values": {"band_gap_eV": 2.64, "gap_type": "indirect, but nearly direct", "valence_top_at": "zone-boundary point k = (0.5, 0, 0)", "conduction_bottom_at": "zone-boundary point k = (0.5, 0, 0.5)", "least_direct_gap_eV": 2.65, "least_direct_gap_at": "near k = (0.54, 0.14, 0.3)", "band_gap_with_spin_orbit_eV": 2.62}, "structure": {"cell": {"a": 6.959, "b": 7.359, "c": 9.917, "alpha": 77.44, "beta": 71.78, "gamma": 86.92}, "sites": [["N", "2i", 0.4444, 0.5951, 0.6846], ["H", "2i", 0.1197, 0.8956, 0.4821], ["H", "2i", 0.1911, 0.5271, 0.8641], ["H", "2i", 0.2945, 0.329, 0.0533], ["H", "2i", 0.3047, 0.3294, 0.4945], ["H", "2i", 0.4678, 0.4897, 0.2612], ["H", "2i", 0.4893, 0.8737, 0.3625], ["Ni", "1a", 0, 0, 0], ["C", "2i", 0.0939, 0.263, 0.2424], ["C", "2i", 0.1251, 0.7155, 0.6826], ["C", "2i", 0.1599, 0.7085, 0.2173], ["C", "2i", 0.2123, 0.8105, 0.5401], ["C", "2i", 0.247, 0.606, 0.7539], ["C", "2i", 0.3382, 0.7486, 0.0776], ["C", "2i", 0.4189, 0.7986, 0.4728], ["C", "2i", 0.4662, 0.3113, 0.4516], ["O", "2i", 0.1492, 0.3529, 0.1049], ["O", "2i", 0.1815, 0.5949, 0.3219], ["O", "2i", 0.2056, 0.1705, 0.302], ["O", "2i", 0.4947, 0.6595, 0.0779], ["S", "2i", 0.0599, 0.1729, 0.7848], ["S", "2i", 0.3096, 0.9119, 0.935]], "relaxed_in": "r²SCAN+rVV10", "starting_structure": "a measured one from the Crystallography Open Database"}, "ground_state": {"method": "r²SCAN+rVV10", "program": "dft", "energy_above_hull_meV_per_atom": 208, "band_gap_eV": 1.29, "magnetic_order": "none"}, "notes_on_the_results": {"notes": ["The gap with spin–orbit coupling is HSE06's, less the 0.02 eV that the coupling takes from the gap in r²SCAN on this structure."]}, "run_times": {"this_property": ["HSE06 single point with band energies (43 atoms, 40 k-points, bands at 6 k-points): 35 s on 32 vCPUs (AMD EPYC).", "r²SCAN single point, 2 runs (43 atoms): 8 s (24 k-points) and 19 s (100 k-points) on 16 vCPUs (AMD EPYC).", "r²SCAN single point with band energies, 3 runs (43 atoms, 24 k-points): from 11 s (bands at 15 k-points) to 20 s (bands at 68 k-points) on 16 vCPUs, summing to 47 s.", "r²SCAN+SOC single point with band energies (43 atoms, 24 k-points, with a search for the band edges over many further k-points): 41 s on 16 vCPUs (Intel Xeon).", "Together these used 49 vCPU-minutes.", "Of these, the runs added for a study of the band edges with spin–orbit coupling (methods run: r²SCAN, r²SCAN+SOC) used 31 vCPU-minutes.", "A calculation may also rest on runs that weren't added for it."]}}